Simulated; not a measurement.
{"formula": "Ba3CdTa2O9", "space_group": "P-3m1", "property": "point defect", "of": {"defect": "Ta vacancy"}, "method": {"name": "HSE06 supercell at one k-point, with the atoms held where r²SCAN left them after a search in PBEsol, and corrected for its size", "program": "VASP 6.6.1, with our DFT code for the band gap and the permittivities, and pydefect 0.10.1 for the correction"}, "notes": ["Charges from +1 to −5 were calculated, in a supercell of 90 atoms whose images lie 10.2 Å apart. There, at one mean-value k-point, away from Γ, VASP relaxed 57 defect structures with PBEsol, and then, with r²SCAN, the best at each charge that the defect held. A relaxation stops, often at its first step in the second functional, once it is predicted to gain under 4 meV more in the first or 8 meV in the second, and that gain is counted. One that runs out of steps may have up to 50 meV left. The size correction (after Kumagai and Oba) uses a static permittivity of 32 to 52 by axis.", "Only the nearest neighbours are listed, so longer bonds may be left out.", "In such a compound of Ta, HSE06's gap may be too wide as well as too narrow, and the levels' depths err with it.", "The remaining notes are on the crystal's structure and ground state.", "In a wide-gap oxide of Ti, V, Nb, Ta, Mo or W, the gap in r²SCAN is typically 0 to 15% below the measured edge of absorption, by our tests.", "With spin–orbit coupling a gap in r²SCAN is usually too narrow, so it needn't be nearer the real one than the gap without."], "caution": "Some of these results are doubtful; see the notes after them.", "values": {"host_band_gap_eV": 5.09, "stable_charges": [1, 0, -1, -5], "further_charges_may_be_stable": true, "transition_levels": [{"charges": "+1/0", "above_valence_band_eV": 1.09, "below_conduction_band_eV": 4.0}, {"charges": "0/-1", "above_valence_band_eV": 1.61, "below_conduction_band_eV": 3.48}, {"charges": "-1/-5", "above_valence_band_eV": 2.52, "below_conduction_band_eV": 2.58}]}, "structure": {"cell": {"a": 5.885, "c": 7.273}, "sites": [["Ba", "1a", 0, 0, 0], ["Ba", "2d", "1/3", "2/3", 0.3369], ["Cd", "1b", 0, 0, 0.5], ["Ta", "2d", "1/3", "2/3", 0.832], ["O", "3e", 0.5, 0, 0], ["O", "6i", 0.1767, 0.8233, 0.6864]], "relaxed_in": "r²SCAN", "starting_structure": "a calculated one from the Materials Project"}, "ground_state": {"method": "r²SCAN", "program": "our DFT code", "energy_above_hull_meV_per_atom": 0, "magnetic_order": "none"}, "notes_on_the_results": {"notes": ["VASP then ran HSE06 on seven of the defect's structures and on the perfect cell, with the atoms held. Those are the states that were stable in r²SCAN or might become so, and the hybrid hasn't tested any other charge. The valence-band top is the perfect cell's highest level, moved by r²SCAN's step from its k-point to the true top, and the gap of 5.1 eV is HSE06's by our DFT code. These values leave out spin–orbit coupling, which narrows the ground state's gap by 0.14 eV.", "As the Fermi level rises through the gap, the defect's charge goes from +1 to 0, then −1, then −5. (+1/0) lies 1.09 eV above the valence-band top and 4.00 eV below the conduction-band bottom. (0/−1) lies 1.61 eV above the valence-band top and 3.48 eV below the conduction-band bottom. (−1/−5) lies 2.52 eV above the valence-band top and 2.58 eV below the conduction-band bottom. It takes more than one electron at once (negative U), and there the charge −2 lies 0.35 eV higher, −3 lies 0.09 eV higher and −4 lies 0.36 eV higher.", "Counting from the valence-band top, the study from r²SCAN's energies, in the same gap, has (+1/0) at 0.91 eV; (0/−1) at 1.67 eV; (−1/−5) at 2.48 eV.", "At a charge of −5, its 6 nearest O (at first 1.92 to 2.09 Å away) move about 0.25 Å outwards. At a charge of −1, one O atom nearby moves 1.5 Å towards the site, and then has 2 O at 1.48 Å. At a charge of 0, with one unpaired electron and 95% of the atoms' spin on three O, one O atom nearby moves 1.5 Å towards the site, and then has 2 O at 1.38 Å. At a charge of +1, one O atom nearby moves 1.7 Å, into the empty site, and then has 2 O at 1.43 to 1.47 Å, while one other O atom moves 1.2 Å, and 4 atoms have between them formed 3 O–O bonds of 1.43 to 1.47 Å.", "At a charge of 0, HSE06 leaves a force of 1.7 eV/Å, net of any in the perfect cell, on an atom, so that state might gain up to some tenths of an eV by relaxing.", "At a charge of −3 or above, the vacancy's holes can bond the anions around it in many ways. So further starting structures brought those anions together, or moved one towards the empty site. The most promising new structures, if any, were also relaxed in r²SCAN, and count where it finds them clearly lower. A still lower one isn't ruled out. At a charge of −5 the correction for the cell's size is 1.7 eV. It takes the charge as a point, and hasn't been tested here at so high a charge, so what rests on that state is less sure than usual. Not every starting structure settled in the search for a distortion that traps a hole at a charge of −5, so a lower state at a charge of −4 may have been missed."], "on_the_method": {"known_error": "This sort of defect wasn't checked systematically, but donors' levels deeper than 0.1 eV were 0.3 eV from measured ones on average, and anion vacancies' 0.5 eV."}}, "run_times": {"this_property": ["Our DFT code, r²SCAN single point (15 atoms, 4×4×4 k-mesh): 4 s on 4 vCPUs (AMD EPYC 9R45).", "Our DFT code, HSE06 single point with band energies (15 atoms, 36 k-points, bands at 3 k-points): 76 s on 16 vCPUs (Intel Xeon).", "Our DFT code, r²SCAN single point with band energies (15 atoms, 100 k-points, bands at 4 k-points): 16 s on 4 vCPUs (Intel Xeon).", "Our DFT code, r²SCAN DFPT Γ-point phonons, permittivity and Born charges with their ground state (15 atoms, 4×4×4 k-mesh, further k-points of its own for the field's response): 34 s on 16 vCPUs (AMD EPYC).", "pydefect, finite-size charge corrections, 75 runs: 1 to 7 s each on 4 vCPUs, summing to 3.0 min.", "Its runs, timed or not, include those on the perfect crystal, and the semilocal search for the defect's structures."]}}